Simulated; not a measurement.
{"formula": "KHF2", "space_group": "I4/mcm", "property": "doping limits", "method": {"name": "r²SCAN supercells of the charged native defects, at one k-point, corrected for their size, and set against HSE06's band edges", "program": "VASP 6.6.1, with our DFT code for the band edges and the permittivity, and pydefect 0.10.1 for the correction", "known_error": "Where two crystals' limits differed by 0.75 eV or more, the one with the lower value had reached the higher measured carrier density in 26 of 26 p-type pairs, mostly against three oxides, and 36 of 47 n-type ones, and in wide gaps the limits can be too hopeful by 0.7 eV or more."}, "notes": ["A limit is the Fermi level at which the first of these native defects costs nothing, and says nothing of whether a dopant dissolves or is shallow. The growth may be as rich in F as the element is at 0 K, and isn't limited by the hot gas.", "The remaining notes are on the crystal's structure and ground state.", "The gap of a halide in r²SCAN is typically 25 to 35% too narrow, by our tests."], "caution": "Some of these results are doubtful; see the notes after them.", "values": {"host_band_gap_eV": 9.4, "p_type_limit_above_valence_band_eV": 0.88, "n_type_limit_below_conduction_band_eV": 3.23, "growth_for_these_limits": "the best for each doping", "are_only_lower_bounds": true}, "structure": {"cell": {"a": 5.615, "c": 6.731}, "sites": [["K", "4a", 0, 0, 0.25], ["H", "4d", 0, 0.5, 0], ["F", "8h", 0.1434, 0.6434, 0]], "relaxed_in": "r²SCAN", "starting_structure": "a measured one from the Crystallography Open Database"}, "ground_state": {"method": "r²SCAN", "program": "our DFT code", "energy_above_hull_meV_per_atom": 0, "magnetic_order": "none"}, "notes_on_the_results": {"notes": ["The limits are from vacancies of K, H and F; the vacancy of a whole HF₂ ion; interstitial K, H and F; the antisites F on K, F on H and K on F. Net charges are in brackets, with any spin. With its electrons paired, each is taken at its usual charges, or, if it has none, at growing charges of both signs, up to one that is too great for it, and beyond 4 only as far as its ions' full charges lead. Unpaired electrons are tried where one of those states has a level for them. A listed state needn't be the defect's stable one anywhere in the gap, and at a high charge may include carriers that the host traps beside it. No molecular ion was calculated as an interstitial. The supercell has 64 atoms, and its images lie 10.4 Å apart. There, at one mean-value k-point, away from Γ, VASP relaxed 40 defect structures with PBEsol, and then, with r²SCAN, each defect's best at each charge that it held. A relaxation stops, often at its first step in the second functional, once it is predicted to gain under 4 meV more in the first or 8 meV in the second, and that gain is counted. One that runs out of steps may have up to 50 meV left. The size correction (after Kumagai and Oba) uses a static permittivity of 4.5 to 6.9 by axis.", "Aligned by the mean electrostatic potential, HSE06's valence-band top lies 1.09 eV below r²SCAN's, and its conduction-band bottom 0.31 eV above r²SCAN's, whose gap is 7.99 eV with the supercell's settings. The chemical potentials are bounded by the crystal's competing phases, calculated in our DFT code with r²SCAN at 0 K, and by H₂ at 1000 K and 1 bar, with free energies from CODATA and the NIST-JANAF tables. Any lower form of its own formula is ignored.", "p-type limit: 0.88 eV, counted from the valence-band top into the gap. With the Fermi level there, the F vacancy (+) costs nothing. This is in the growth that favours p-type doping most, with chemical potentials, counted from the elements at 0 K, of −6.17 eV for K, −3.46 eV for H and −0.04 eV for F, in equilibrium with solid KH₂F₃ (structure by analogy) and solid KF₃ (structure by analogy). The limit depends on how stable solid KH₂F₃ and solid KF₃ really are, for which only a predicted structure was used.", "In that growth, with the Fermi level at the valence-band top, the formation energies, in the order in which the donors would pin it, are −0.88 eV for the F vacancy (+), −0.77 eV for the HF₂ vacancy (+), −0.74 eV for interstitial H (+), −0.65 eV for interstitial F (+), −0.27 eV for K on F (2+), 0.42 eV for interstitial K (+), 1.69 eV for F on K (+, spin 1/2) and 6.40 eV for K on F (+, spin 1/2). Around the F vacancy (+), one H atom nearby moves 1.2 Å away from the site, and then has 1 F at 1.00 Å.", "n-type limit: 3.23 eV, counted from the conduction-band bottom into the gap. With the Fermi level there, the K vacancy (−) costs nothing. This is in the growth that favours n-type doping most, with chemical potentials, counted from the elements at 0 K, of −2.71 eV for K, −0.71 eV for H and −3.14 eV for F, in equilibrium with H₂ gas at 1000 K and 1 bar and solid KF from the Materials Project.", "In that growth, with the Fermi level at the conduction-band bottom, the formation energies, in the order in which the acceptors would pin it, are −3.23 eV for the K vacancy (−), −2.69 eV for the H vacancy (−), −4.99 eV for F on K (2−), −2.27 eV for interstitial F (−), −4.06 eV for F on H (2−), 0.16 eV for the F vacancy (−), 0.27 eV for F on K (−, spin 1/2), 0.37 eV for F on H (−, spin 1/2) and 0.48 eV for interstitial H (−). Around the K vacancy (−), its 8 nearest F (at first 2.74 Å away) move about 0.15 Å outwards, and its 8 nearest H (at first 3.27 Å away) move about 0.05 Å outwards.", "HSE06 often falls short in a gap this wide. DD-RSH-CAM, a hybrid whose exact exchange follows the crystal's screening in r²SCAN, puts the band edges 14.0 eV apart, by our DFT code and without spin–orbit coupling. With its edges in place of HSE06's, the same defects would give a p-type limit of 4.26 eV and an n-type limit of 4.48 eV. That can't be trusted across so large a difference, but the limits from HSE06 are probably too hopeful.", "The F vacancy (2+), F on K (2+), F on H (2+) and F on H (+) are left out, since each doesn't hold that charge here, and takes electrons from the valence band or from distant atoms. F on K (4−), F on K (3−), F on H (4−), F on H (3−), K on F (2−) and K on F (−) are left out, since each doesn't hold that charge here, and gives electrons to the conduction band or to distant atoms. K on F (4+) is left out, since it gave no energy, so a limit may in truth lie deeper in the gap. Whether a defect holds a charge was tested only in PBEsol or r²SCAN, so a state that is left out might be held with the Fermi level between r²SCAN's band edge and HSE06's. The p-type limit lies beyond r²SCAN's own band edge, so such a state could pin the Fermi level sooner. A hole or an electron in a wide orbital that is made of a band's own states is taken to move with that band's edge from r²SCAN to HSE06. The formation energies above include that change, which is 1.09 eV for F on K (+, spin 1/2).", "A self-trapped hole in the perfect crystal, which isn't counted here, costs nothing with the Fermi level 2.24 eV above the valence-band top, so by this method it pins the Fermi level there first."]}, "run_times": {"this_property": ["Our DFT code, r²SCAN single point (8 atoms, 5×5×5 k-mesh): 5 s on 4 vCPUs (AMD EPYC).", "Our DFT code, HSE06 single point with band energies, 2 runs (8 atoms, 75 k-points): 11 s (bands at 1 k-point) and 13 s (bands at 2 k-points) on 16 vCPUs (AMD EPYC).", "Our DFT code, r²SCAN single point with band energies (8 atoms, 6×6×6 k-mesh, bands at 4 k-points): 6 s on 4 vCPUs (AMD EPYC).", "Our DFT code, r²SCAN DFPT Γ-point phonons, permittivity and Born charges with their ground state (8 atoms, 5×5×5 k-mesh, further k-points of its own for the field's response): 14 s on 16 vCPUs (AMD EPYC).", "pydefect, finite-size charge corrections, 57 runs: 2 to 3 s each on 4 vCPUs (AMD EPYC), summing to 2.3 min.", "Our DFT code, r²SCAN DFPT permittivity and Born charges with their ground state (8 atoms, 5×5×5 k-mesh, further k-points of its own for the field's response): 7 s on 4 vCPUs (AMD EPYC).", "Our DFT code, RPA@r²SCAN dielectric matrix at one q-point with its ground state (8 atoms, 4 k-points, 952 empty bands, 150 eV screening cutoff): 6 s on 16 vCPUs (AMD EPYC).", "Our DFT code, DD-RSH-CAM single point (8 atoms, 75 k-points): 13 s on 16 vCPUs (AMD EPYC).", "Our DFT code, DD-RSH-CAM's screened stand-in single point with band energies (8 atoms, 75 k-points, bands at 1 k-point): 16 s on 16 vCPUs (AMD EPYC).", "Its runs, timed or not, include those on the perfect crystal, and any on an element, but not those behind its hull of competing phases."]}}